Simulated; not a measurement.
{"formula": "BaFeBP2O9", "space_group": "P-1", "property": "relaxed structure and formation energy", "method": {"name": "r²SCAN+U (U = 2.5 eV on Fe)", "program": "dft", "known_error": "On oxides and halides with a U in our tests, it missed measured formation enthalpies by 0.03 eV per atom and volumes by 1% on average. Its competing phases and elements may have used any of our builds. Put on one zero, their energies agreed within 0.13 meV per atom in nine of ten, but about one magnetic run in fifty ended in another state."}, "notes": ["A learned potential took the relaxation's first steps, and DFT finished it. No distortion of lower symmetry was looked for, except any that an order of spins or orbitals brings, so the crystal may be unstable against one.", "The hull is built from a list of measured and predicted phases of these elements, in the same method. Most of those were relaxed by a learned potential and then loosely by DFT, which in a few left the potential's cell as it was.", "The energies of the metals with a U, and of O₂, F₂ and Cl₂, each have a shift that is fitted to measured formation enthalpies.", "A label such as P1 counts that element's sites, in the structure's order.", "Our list of phases has no other structure of this formula, so none was compared.", "Its gap is called direct or indirect in the zone of the magnetic cell, which is twice as large as the crystal's primitive cell and folds its bands.", "In our tests on oxides, the gap in r²SCAN with a U missed measured ones by 0.5 eV on average, and was about as often too wide as too narrow.", "r²SCAN+U can choose the wrong magnetic order, or give one to a crystal that really has none."], "structure": {"cell": {"a": 5.289, "b": 8.037, "c": 8.21, "alpha": 88.62, "beta": 87.95, "gamma": 79.77}, "sites": [["Ba", "2i", 0.2278, 0.1338, 0.3089], ["Fe", "2i", 0.2223, 0.2104, 0.8062], ["B", "2i", 0.3741, 0.5436, 0.7386], ["P", "2i", 0.2771, 0.8132, 0.9444], ["P", "2i", 0.2992, 0.705, 0.4261], ["O", "2i", 0.0051, 0.7847, 0.9908], ["O", "2i", 0.0489, 0.8115, 0.3669], ["O", "2i", 0.2127, 0.4369, 0.7937], ["O", "2i", 0.2375, 0.6637, 0.6074], ["O", "2i", 0.254, 0.9501, 0.8071], ["O", "2i", 0.3715, 0.5369, 0.3348], ["O", "2i", 0.4221, 0.8576, 0.0887], ["O", "2i", 0.4462, 0.6545, 0.865], ["O", "2i", 0.4853, 0.1896, 0.5855]], "relaxed_in": "r²SCAN+U (U = 2.5 eV on Fe)", "before_relaxation": {"source": "a calculated one from the Alexandria database", "space_group": "P-1", "cell": {"a": 5.344, "b": 8.126, "c": 8.308, "alpha": 88.49, "beta": 87.79, "gamma": 79.89}, "sites": [["Ba", "2i", 0.2274, 0.1326, 0.3089], ["Fe", "2i", 0.2231, 0.2108, 0.8065], ["B", "2i", 0.372, 0.5439, 0.7372], ["P", "2i", 0.277, 0.8136, 0.9432], ["P", "2i", 0.2991, 0.7033, 0.4251], ["O", "2i", 0.0057, 0.7854, 0.9903], ["O", "2i", 0.05, 0.8089, 0.365], ["O", "2i", 0.2132, 0.4372, 0.7941], ["O", "2i", 0.2344, 0.6626, 0.6057], ["O", "2i", 0.2543, 0.9518, 0.8073], ["O", "2i", 0.3732, 0.5353, 0.3355], ["O", "2i", 0.4245, 0.8555, 0.0862], ["O", "2i", 0.4439, 0.6563, 0.8614], ["O", "2i", 0.4861, 0.1906, 0.5863]]}}, "values": {"formation_energy_eV_per_atom": -2.632, "energy_above_hull_meV_per_atom": 23, "band_gap_eV": 2.88, "gap_is_direct": true, "least_direct_gap_eV": 2.88, "density_g_per_cm3": 3.97, "volume_Å3_per_atom": 12.26, "magnetic_order": "antiferromagnetic", "kind_of_order_is_decided_in_this_method": true, "net_moment_μB_per_formula_unit": 0.0, "dimensions_of_bonding": 3, "is_polar": false, "nearest_neighbours_Å": {"B–O": 1.37, "P–O": 1.52, "Fe–O": 1.81, "Ba–O": 2.77}, "neighbours": {"Ba": "11 O (10 at 2.77 to 2.99 and 1 at 3.47 Å) [2 more O at 3.60 to 3.70 Å]", "Fe": "6 O at 1.81 to 2.24 Å [FeO₆ octahedron, uneven bonds, angles 79 to 99°]", "B": "4 O at 1.37 to 1.54 Å", "P1 and P2": "4 O at 1.52 to 1.56 Å", "O1 and O7": "1 P at 1.52 to 1.53 Å, 1 Fe at 2.02 to 2.08 Å (P–O–Fe 138 to 140°) and 1 Ba at 2.80 to 2.92 Å", "O2, O5 and O9": "1 P at 1.53 to 1.55 Å, 1 Fe at 2.07 to 2.24 Å (P–O–Fe 119 to 137°) and 2 Ba at 2.77 to 2.99 Å", "O3": "1 B at 1.37 Å and 1 Fe at 1.81 Å (B–O–Fe 137°)", "O4 and O8": "1 B at 1.49 to 1.54 Å, 1 P at 1.55 to 1.56 Å (B–O–P 128 to 135°) and 1 Ba at 2.77 to 2.94 Å", "O6": "1 B at 1.50 Å, 1 P at 1.54 Å (B–O–P 129°) and 1 Ba at 3.47 Å"}, "shortest_distances_of_other_pairs_Å": {"Ba–P": 3.37, "Ba–B": 3.62, "Ba–Fe": 3.75}, "lowest_mixture_of_other_formulas": [{"formula": "BaBPO5", "space_group": "P3_121", "share_of_atoms": 0.571, "formation_energy_eV_per_atom": -2.999, "structure_is_from": "the Materials Project"}, {"formula": "FePO4", "space_group": "P-1", "share_of_atoms": 0.429, "formation_energy_eV_per_atom": -2.197, "structure_is_from": "the Materials Project"}], "energy_above_that_mixture_meV_per_atom": 23}, "notes_on_the_results": {"notes": ["Through its 11 O, Ba shares a face with 1 Fe, edges with 2 Ba, 2 Fe, 1 B and 4 P, and corners with 2 Ba, 1 Fe, 1 B and 3 P. Through its 6 O, Fe shares a face with 1 Ba, edges with 2 Ba, and corners with 1 Ba, 1 B and 5 P. Through its 4 O, B shares an edge with 1 Ba, and corners with 1 Ba, 1 Fe and 3 P. Through its 4 O, P1 shares edges with 2 Ba, and corners with 1 Ba, 3 Fe and 1 B. Through its 4 O, P2 shares edges with 2 Ba, and corners with 2 Ba, 2 Fe and 2 B.", "The formation energy is relative to bcc Ba, Fe's fitted energy, α-rhombohedral B, black P (measured enthalpies usually start from red P or else from white P, which lies higher) and O₂'s fitted energy.", "The FePO₄ in the mixture lies 17 meV per atom below a measured form, which is in space group P3_121 (COD 1518115).", "The relaxed crystal is itself among the listed phases, one from the Materials Project, and the Materials Project or the COD lists a sample in its space group.", "Occupations of the d shells' natural orbitals, out of 1 for each spin, with U = 2.5 eV on Fe: Fe, majority 1.00 × 3, 0.99 × 2 and minority 0.25, 0.17, 0.16, 0.11, 0.05."]}, "run_times": {"relaxation_and_ground_state": ["The learned potential PET-OMat, first guess at the structure, which DFT may not use (28 atoms): 12 s on 4 vCPUs (AMD EPYC).", "r²SCAN+U single point, 27 runs: from 10 s (28 atoms, 32 k-points, light settings) to 79 s (56 atoms, 64 k-points, spin-polarised) on 16 vCPUs (AMD EPYC), summing to 9.7 min.", "r²SCAN+U relaxation (28 atoms, 32 k-points, spin-polarised, 6 steps): 28 s on 16 vCPUs (AMD EPYC).", "r²SCAN+U single point with band energies, 2 runs (56 atoms, 64 k-points, spin-polarised): 2.7 min (bands at 47 k-points) and 3.9 min (bands at 76 k-points) on 16 vCPUs (AMD EPYC).", "Together these used 4.5 vCPU-hours."]}}